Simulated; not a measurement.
{"formula": "Mg2(AsO4)F", "space_group": "Cc", "property": "Pockels effect", "method": {"name": "r²SCAN perturbation theory for χ⁽²⁾, the Raman tensors, the Born charges and the vibrations at Γ, in a clamped cell at 0 K and at low optical frequency", "program": "The DFT code, with our own scripts for combining those by Veithen, Gonze and Ghosez's formula", "known_error": "In our tests on ten bulk crystals with gaps over 1.5 eV in r²SCAN, a main entry was typically 16% from the measured one and 0.6 to 1.3 times it, but three or four times off against films of AlN and GaN, and other entries were rougher."}, "notes": ["r is in Voigt's notation, with x along a, y along b and z normal to both. Symmetry gives the entries that aren't listed, and all change sign in the inverted crystal.", "Each largest value is over all polarisations of the light and directions of the field. The field's sense, which isn't given, is the one that makes r positive, and its parts' signs follow that.", "A field E changes the refractive index n by −n³rE/2.", "The electrons' and the ions' parts are given for the six largest entries only.", "The remaining notes are on the crystal's structure and ground state.", "The gap in r²SCAN is typically 20 to 30% too narrow, by our tests."], "values": {"largest_r_pm_per_V": 0.66, "largest_n3r_pm_per_V": 2.83, "largest_n3r_over_the_permittivity_along_the_field_pm_per_V": 0.41, "of_the_largest_r": {"light_polarised": "at θ = 70° from z and φ = 180° from x", "field": "at θ = 62° from z and φ = 0° from x", "electrons_part_pm_per_V": 0.14, "ions_part_pm_per_V": 0.52, "clamped_permittivity_along_the_field": 6.95, "vibrations_that_give_most": [{"frequency_cm-1": 273, "part_pm_per_V": 0.27, "kinetic_energy": "48% on O, 29% on Mg and 17% on F"}]}, "r_pm_per_V": {"r11": -0.58, "r33": -0.28, "r23": -0.26, "r21": -0.24, "r13": -0.22, "r31": -0.17, "r53": 0.14, "r62": -0.12, "r51": 0.08, "r42": -0.03}, "electrons_parts_pm_per_V": {"r11": -0.16, "r33": -0.03, "r23": 0.0, "r21": -0.09, "r13": 0.06, "r31": 0.01}, "ions_parts_pm_per_V": {"r11": -0.42, "r33": -0.25, "r23": -0.26, "r21": -0.16, "r13": -0.28, "r31": -0.18}, "refractive_indices_for_light_polarised": {"at θ = 89° from z and φ = 180° from x": 1.618, "along b": 1.62, "at θ = 1° from z and φ = 0° from x": 1.646}}, "structure": {"cell": {"a": 12.986, "b": 6.497, "c": 9.868, "beta": 116.37}, "sites": [["Mg", "4a", 0, 0.1089, 0], ["Mg", "4a", 0.0879, 0.2513, 0.344], ["Mg", "4a", 0.2034, 0.2909, 0.8787], ["Mg", "4a", 0.3091, 0.1168, 0.2389], ["As", "4a", 0.3185, 0.3903, 0.6727], ["As", "4a", 0.4697, 0.1002, 0.058], ["O", "4a", 0.0142, 0.1993, 0.4907], ["O", "4a", 0.0681, 0.4585, 0.7333], ["O", "4a", 0.2144, 0.4453, 0.4985], ["O", "4a", 0.2738, 0.1883, 0.7412], ["O", "4a", 0.3411, 0.4188, 0.2981], ["O", "4a", 0.3425, 0.1556, 0.0604], ["O", "4a", 0.4403, 0.3374, 0.6604], ["O", "4a", 0.452, 0.0942, 0.4368], ["F", "4a", 0.1111, 0.0734, 0.9058], ["F", "4a", 0.1495, 0.1596, 0.1987]], "relaxed_in": "r²SCAN", "starting_structure": "a guess, made by putting other elements into another crystal's structure, and relaxing or resizing it with learned potentials"}, "ground_state": {"method": "r²SCAN", "program": "dft", "energy_above_hull_meV_per_atom": 0, "magnetic_order": "none"}, "notes_on_the_results": {"notes": ["The electrons' response keeps r²SCAN's own gap, which is about 4.8 eV on its k-mesh, though a mesh can miss the band edges. The cell is clamped, as above its acoustic resonances, so the part that a piezoelectric strain adds is left out.", "The product n³r is largest for about the same light and field as r.", "The ratio of n³r to the clamped permittivity along the field is largest for about the same light and field as r."]}, "run_times": {"this_property": ["r²SCAN DFPT Raman tensors and χ⁽²⁾ with their ground state (32 atoms, 18 k-points, further k-points of its own for the field's response): 2.5 min on 16 vCPUs (AMD EPYC).", "r²SCAN DFPT Γ-point phonons, permittivity and Born charges with their ground state (32 atoms, 30 k-points, further k-points of its own for the field's response): 3.6 min on 16 vCPUs (Intel Xeon).", "Together these used 97 vCPU-minutes."]}}